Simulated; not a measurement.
{"formula": "CaLa2YS4", "space_group": "P2/m", "property": "plasma frequency and Fermi velocity", "method": {"name": "r²SCAN", "program": "The DFT code and BoltzTraP2 26.3.1", "known_error": "In our tests on 28 metals, its plasma frequencies missed the measured ones by 13% in the median and were mostly too high, most of all in the magnets Fe and FeSn, at 1.7 and 2.6 times the measured."}, "notes": ["BoltzTraP2 interpolated the bands from 6168 irreducible k-points. The sums over the Fermi surface are at 300 K, without spin–orbit coupling. The plasma frequency is Drude's, unscreened. All electrons are taken to have one mean free path λ, which isn't calculated. Correlations that make electrons heavier are left out."], "values": {"plasma_frequency_eV": 4.21, "rms_fermi_velocity_1e5_m_per_s": 6.2, "resistivity_times_mean_free_path_1e-16_ohm_m2": 18.1, "lowest_plasma_frequency_eV": 3.99, "highest_plasma_frequency_eV": 4.46, "resistivity_times_mean_free_path_along_best_axis_1e-16_ohm_m2": 16.7, "resistivity_times_mean_free_path_along_worst_axis_1e-16_ohm_m2": 19.5}, "structure": {"cell": {"a": 7.001, "b": 4.036, "c": 7.096, "beta": 109.12}, "sites": [["Ca", "1a", 0, 0, 0], ["La", "1f", 0, 0.5, 0.5], ["La", "1g", 0.5, 0, 0.5], ["Y", "1e", 0.5, 0.5, 0], ["S", "2m", 0.2585, 0, 0.7697], ["S", "2n", 0.2471, 0.5, 0.2325]], "relaxed_in": "r²SCAN", "starting_structure": "a calculated one from the Alexandria database"}, "ground_state": {"method": "r²SCAN", "program": "dft", "energy_above_hull_meV_per_atom": 30, "magnetic_order": "none"}, "notes_on_the_results": {"notes": ["The plasma frequency is 4.46 eV along b, 4.17 at 14° from a and 3.99 at 14° from the normal to the ab plane, with a root mean square of 4.21. On their own k-mesh, these sums have 0.42 states per eV and atom at the Fermi level.", "The resistivity times λ is 16.7 × 10⁻¹⁶ Ω m² along b, 18.3 at 9° from a and 19.5 at 9° from the normal to the ab plane, with a harmonic mean of 18.1."]}, "run_times": {"this_property": ["r²SCAN single point with band energies, 11 runs (8 atoms, 240 k-points): from 8 s (bands at 113 k-points) to 35 s (bands at 2,056 k-points) on 16 vCPUs (AMD EPYC), summing to 3.5 min.", "BoltzTraP2, band interpolation and Boltzmann transport, 4 runs (8 atoms, 4 bands): from 4 s (113 irreducible k-points) to 28 s (2,194 irreducible k-points) on 4 vCPUs (AMD EPYC), summing to 44 s.", "BoltzTraP2, band interpolation and Boltzmann transport (8 atoms, 4 bands, 6,168 irreducible k-points): 92 s on 32 vCPUs (AMD EPYC).", "Together these used 1.8 vCPU-hours."]}}